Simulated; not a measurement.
{"formula": "AgCrSnS4", "space_group": "Imma", "property": "infrared spectrum", "method": {"name": "r²SCAN, from the harmonic vibrations at Γ and the Born charges, with those charges from Berry phases, and with the electronic permittivity in PBEsol+U (U = 2.8 eV on Cr)", "program": "dft", "known_error": "In our tests of r²SCAN on 200 measured infrared and Raman lines of 41 crystals, half of the frequencies were within 1.6% and nine in ten within 7%, soft ones worst, but no intensity was compared with a measurement; none of those tests was on a magnet."}, "notes": ["By symmetry, the optical modes are 5Ag + 2B1g + 4B2g + 4B3g, seen in Raman spectra alone; 8B1u + 6B2u + 6B3u, seen in infrared spectra alone; and 4Au, seen in neither.", "Only a few kinds of bond are examined in naming a mode's motion, so it may also stretch others.", "The lines are at their harmonic, transverse frequencies. Stability away from Γ wasn't calculated. Intensities are areas, averaged over directions and for a mole of the formula as it's written. A relative one has the largest as 100, and is null where symmetry forbids the line. Brackets give the direction of the field that is absorbed. Only the main shares of the kinetic energy are given.", "The values leave out spin–orbit coupling.", "The remaining notes are on the crystal's structure and ground state.", "r²SCAN can choose the wrong magnetic order, or give one to a crystal that really has none."], "caution": "Some of these results are doubtful; see the notes after them.", "values": {"infrared_active_lines": 20, "strongest_line_cm-1": 289, "its_intensity_km_per_mol": 330, "total_intensity_km_per_mol": 1877, "highest_polar_longitudinal_frequency_cm-1": 366, "lines": [{"frequency_cm-1": 71, "symmetry": "B2g", "relative_intensity": null, "raman_active": true, "kinetic_energy": "Ag 98%"}, {"frequency_cm-1": 73, "symmetry": "Au", "relative_intensity": null, "raman_active": false, "kinetic_energy": "Sn 81%, S 16%"}, {"frequency_cm-1": 77, "symmetry": "B2u (∥ b)", "relative_intensity": 5, "raman_active": false, "kinetic_energy": "Ag 45%, Sn 43%"}, {"frequency_cm-1": 77, "symmetry": "B3u (∥ a)", "relative_intensity": 1, "raman_active": false, "kinetic_energy": "Ag 66%, S 15%"}, {"frequency_cm-1": 78, "symmetry": "Ag", "relative_intensity": null, "raman_active": true, "kinetic_energy": "Ag 96%"}, {"frequency_cm-1": 79, "symmetry": "B1u (∥ c)", "relative_intensity": 0, "raman_active": false, "kinetic_energy": "Ag 60%, Sn 20%"}, {"frequency_cm-1": 82, "symmetry": "B2u (∥ b)", "relative_intensity": 0, "raman_active": false, "kinetic_energy": "Sn 64%, S 19%"}, {"frequency_cm-1": 85, "symmetry": "B3g", "relative_intensity": null, "raman_active": true, "kinetic_energy": "Ag 94%"}, {"frequency_cm-1": 104, "symmetry": "B3u (∥ a)", "relative_intensity": 4, "raman_active": false, "kinetic_energy": "S 40%, Cr 39%, Sn 20%"}, {"frequency_cm-1": 138, "symmetry": "B1u (∥ c)", "relative_intensity": 6, "raman_active": false, "kinetic_energy": "Sn 69%, Cr 18%"}, {"frequency_cm-1": 162, "symmetry": "Au", "relative_intensity": null, "raman_active": false, "kinetic_energy": "Cr 51%, S 38%"}, {"frequency_cm-1": 184, "symmetry": "B2u (∥ b)", "relative_intensity": 65, "raman_active": false, "kinetic_energy": "Sn 35%, S 24%, Cr 22%"}, {"frequency_cm-1": 186, "symmetry": "B1u (∥ c)", "relative_intensity": 44, "raman_active": false, "kinetic_energy": "Sn 47%, Cr 22%, S 21%"}, {"frequency_cm-1": 200, "symmetry": "B3u (∥ a)", "relative_intensity": 2, "raman_active": false, "kinetic_energy": "S 39%, Cr 30%, Sn 24%"}, {"frequency_cm-1": 204, "symmetry": "B1g", "relative_intensity": null, "raman_active": true, "kinetic_energy": "S 100%"}, {"frequency_cm-1": 214, "symmetry": "B3g", "relative_intensity": null, "raman_active": true, "kinetic_energy": "S 100%"}, {"frequency_cm-1": 222, "symmetry": "B2g", "relative_intensity": null, "raman_active": true, "kinetic_energy": "S 100%", "motion": "stretches Cr–S"}, {"frequency_cm-1": 236, "symmetry": "B1g", "relative_intensity": null, "raman_active": true, "kinetic_energy": "S 100%", "motion": "stretches Cr–S"}, {"frequency_cm-1": 238, "symmetry": "B2u (∥ b)", "relative_intensity": 36, "raman_active": false, "kinetic_energy": "S 81%, Sn 17%"}, {"frequency_cm-1": 245, "symmetry": "Ag", "relative_intensity": null, "raman_active": true, "kinetic_energy": "S 100%"}, {"frequency_cm-1": 254, "symmetry": "B1u (∥ c)", "relative_intensity": 29, "raman_active": false, "kinetic_energy": "S 41%, Cr 40%, Sn 18%"}, {"frequency_cm-1": 258, "symmetry": "B3u (∥ a)", "relative_intensity": 61, "raman_active": false, "kinetic_energy": "S 55%, Cr 37%", "motion": "stretches Cr–S"}, {"frequency_cm-1": 259, "symmetry": "B2g", "relative_intensity": null, "raman_active": true, "kinetic_energy": "S 99%"}, {"frequency_cm-1": 261, "symmetry": "B3g", "relative_intensity": null, "raman_active": true, "kinetic_energy": "S 97%"}, {"frequency_cm-1": 262, "symmetry": "Ag", "relative_intensity": null, "raman_active": true, "kinetic_energy": "S 99%"}, {"frequency_cm-1": 266, "symmetry": "Au", "relative_intensity": null, "raman_active": false, "kinetic_energy": "S 61%, Cr 34%", "motion": "stretches Cr–S"}, {"frequency_cm-1": 284, "symmetry": "Au", "relative_intensity": null, "raman_active": false, "kinetic_energy": "S 86%", "motion": "stretches Cr–S"}, {"frequency_cm-1": 285, "symmetry": "B1u (∥ c)", "relative_intensity": 1, "raman_active": false, "kinetic_energy": "S 91%"}, {"frequency_cm-1": 287, "symmetry": "B2u (∥ b)", "relative_intensity": 77, "raman_active": false, "kinetic_energy": "S 65%, Cr 27%"}, {"frequency_cm-1": 289, "symmetry": "B3u (∥ a)", "relative_intensity": 100, "raman_active": false, "kinetic_energy": "S 53%, Cr 47%", "motion": "stretches Cr–S"}, {"frequency_cm-1": 295, "symmetry": "B1u (∥ c)", "relative_intensity": 73, "raman_active": false, "kinetic_energy": "Cr 67%, S 33%", "motion": "stretches Cr–S"}, {"frequency_cm-1": 312, "symmetry": "B2g", "relative_intensity": null, "raman_active": true, "kinetic_energy": "S 99%", "motion": "stretches Ag–S and Cr–S"}, {"frequency_cm-1": 315, "symmetry": "Ag", "relative_intensity": null, "raman_active": true, "kinetic_energy": "S 98%", "motion": "stretches Ag–S"}, {"frequency_cm-1": 325, "symmetry": "B3g", "relative_intensity": null, "raman_active": true, "kinetic_energy": "S 97%", "motion": "stretches Ag–S"}, {"frequency_cm-1": 337, "symmetry": "B3u (∥ a)", "relative_intensity": 25, "raman_active": false, "kinetic_energy": "S 66%, Cr 23%", "motion": "stretches Cr–S and Ag–S"}, {"frequency_cm-1": 348, "symmetry": "B1u (∥ c)", "relative_intensity": 27, "raman_active": false, "kinetic_energy": "S 64%, Cr 28%", "motion": "stretches Cr–S and Ag–S"}, {"frequency_cm-1": 354, "symmetry": "B2u (∥ b)", "relative_intensity": 14, "raman_active": false, "kinetic_energy": "S 67%, Cr 26%", "motion": "stretches Cr–S and Ag–S"}, {"frequency_cm-1": 366, "symmetry": "Ag", "relative_intensity": null, "raman_active": true, "kinetic_energy": "S 100%", "motion": "stretches Ag–S"}, {"frequency_cm-1": 366, "symmetry": "B1u (∥ c)", "relative_intensity": 0, "raman_active": false, "kinetic_energy": "S 94%", "motion": "stretches Ag–S"}]}, "structure": {"cell": {"a": 7.307, "b": 7.547, "c": 10.439}, "sites": [["Ag", "4e", 0, 0.25, 0.6419], ["Cr", "4c", 0.25, 0.25, 0.25], ["Sn", "4a", 0, 0, 0], ["S", "8h", 0, 0.0354, 0.2434], ["S", "8i", 0.2403, 0.25, 0.0166]], "relaxed_in": "r²SCAN", "starting_structure": "a calculated one from the Materials Project"}, "ground_state": {"method": "r²SCAN", "program": "dft", "energy_above_hull_meV_per_atom": 0, "magnetic_order": "antiferromagnetic"}, "notes_on_the_results": {"notes": ["HSE06 gave no electronic permittivity. The response to a field didn't converge with the k-points of our usual mesh, and no finer one was run. So PBEsol stood in for HSE06, with a U of 2.8 eV on Cr. In our tests PBEsol+U's value was 8 to 34% above HSE06's in seven magnets, and 81% in one with a narrow gap, so it doesn't compare well with another crystal's in HSE06.", "The Born charges, as means over directions and each element's atoms, are 0.87 for Ag, 2.04 for Cr, 3.95 for Sn and −1.71 for S. A line's dipole needn't follow from the mean Born charges, since their principal values run from 1.24 to 3.33 for Cr, from 2.67 to 6.07 for Sn and from −2.09 to −0.96 for S.", "The remaining notes are on the crystal's structure and ground state.", "Without a U, the gap in r²SCAN of a compound with moments on an open d shell can be several times too narrow."]}, "run_times": {"this_property": ["r²SCAN finite-difference Γ-point phonons with their ground state (28 atoms, 36 k-points, spin-polarised): 6.0 min on 16 vCPUs (AMD EPYC).", "r²SCAN single point with Berry-phase polarisation, 16 runs (28 atoms, 100 k-points, spin-polarised): 25 to 93 s each on 16 vCPUs, summing to 18 min.", "HSE06 single point (28 atoms, 3×3×3 k-mesh, spin-polarised): 1.8 min on 16 vCPUs (Intel Xeon).", "HSE06 DFPT permittivity and Born charges with their ground state (28 atoms, 3×3×3 k-mesh, spin-polarised): 8.2 h on 32 vCPUs (AMD EPYC).", "PBEsol+U single point (28 atoms, 24 k-points, spin-polarised): 23 s on 4 vCPUs (AMD EPYC).", "PBEsol+U single point (28 atoms, 72 k-points, spin-polarised): 14 s on 16 vCPUs (AMD EPYC).", "PBEsol+U single point with band energies, 2 runs (28 atoms, 72 k-points, spin-polarised): 18 s (bands at 4 k-points) and 33 s (bands at 72 k-points) on 16 vCPUs (AMD EPYC).", "PBEsol+U DFPT permittivity and Born charges with their ground state (28 atoms, 72 k-points, further k-points of its own for the field's response, spin-polarised): 3.6 min on 16 vCPUs (AMD EPYC).", "Together these used 272 vCPU-hours."]}}